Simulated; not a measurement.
{"material": "amorphous SiO₂/largely crystalline HfO₂ with an oxide layer of Pa", "family": "dipole layers between amorphous silica and largely crystalline hafnia", "design": {"dopant": "Pa", "codopant": null, "share": 50}, "added_cations_1e14_per_cm2": {"Pa": 7.26}, "method": "Learned potentials made this structure. NEP89 quenched the two films, and PET-MAD relaxed them, and then, with every mass set to 25 u, melted the middle of the stack at 5000 K, held it at 3200 K for 4.5 ps, cooled it to 1400 K in 9 ps and then to 100 K, and relaxed it. r²SCAN at 500 eV (PAW, Γ point, dipole correction) then relaxed it for up to 12 steps, towards 0.12 eV/Å. Atoms tagged 0 stayed where the potentials put them, and those tagged 2 moved as one body. The undoped stacks' and crystalline oxides' values were calculated beforehand in the DFT code, with the same PAW files. A threshold shift is the vacuum step of a blank, which is the same stack with a layer of HfO₂, less this stack's.", "check_against_measurements": "This method missed its check: for six elements, differences between mean shifts were 0.32 V off, where 0.25 was allowed and predicting no change gives 0.44. That supports a large change's direction, and not its size. The other quantities are unchecked. No measured shift was compared for Pa.", "limits": "There is no silicon channel, gate metal or fixed charge, and the layer was put at the interface by hand. The potentials have no explicit long-range electrostatics. PET-MAD's energies favour large dipoles more than r²SCAN's do, so it probably exaggerates differences between layers. The slab's free faces can set its gap. The melt's height is fixed by an assumed volume for each oxide, which the added thickness mostly repeats.", "note": "This is one small glass. Its step scatters from glass to glass by 0.6 to 1.2 V, depending on the layer, so only the mean of many is a prediction. A state's shares are as the DFT code divides it among the atoms, and another division would give other shares.", "zero_of_the_shifts": "The blank only adds HfO₂ to HfO₂, which should shift nothing, yet its vacuum step lies 0.26 ± 0.05 V from that of the stack with no layer, for an unknown cause. So the zero of these shifts is unsure by about that much, and those from the blank were mostly more negative than the measured ones.", "threshold_shift_of_all_cells_V": {"mean": -0.263, "standard_error": 0.056, "cells": 127, "mean_from_the_stack_with_no_layer": 0.001}, "r2SCAN": {"vacuum_step_hafnia_less_silica_eV": -1.602, "slab_gap_eV": 3.0, "highest_filled_state_shares": {"Si": 0.01, "O": 0.74, "Hf": 0.0, "Pa": 0.24}, "lowest_empty_state_shares": {"Si": 0.0, "O": 0.13, "Hf": 0.01, "Pa": 0.87}, "threshold_shift_V": 0.981, "largest_force_left_eV_per_angstrom": 0.16, "dopants": {"Pa": {"effective_coordination_number": 5.63, "oxygen_bond_angstrom": 2.175, "share_of_its_oxygens_on_Si": 0.3, "share_of_its_oxygens_on_Hf": 0.4}}, "Si_O_Si_bridges": 41, "oxygens_on_one_Si": 14, "O_O_bonds": 0}, "structure_from_the_learned_potentials": {"cell_angstrom": [10.5, 10.5, 30.0], "elements": "Si O O Si Si O O O O Si O O O Si O Si O Si O O O O Si O Si Si Si Si O O Si O O O Si Si Si Si O O O O Si O O O Si O O O O O O O O Si O O O O O O O O O Si O Si O Si O Si O O O Hf O O Hf O Hf Hf Hf O O Hf Hf O Hf O O O Hf O Hf O O O O O Hf Hf O O Hf O Hf O O O O O O Hf Hf O O Hf O O O O O Hf O Hf O O O Hf O Hf O O O Hf Hf O O Hf O O O O O O Pa O O Pa O O O O O O O O Pa O Pa O O O Pa Pa O O O Pa Pa O", "tags": "0111101011101010110111000111001100110100100001010011111111011110001000012122112121212112222112111121222122111121111221221211222222122112121121211111111111111111111111111111", "positions_angstrom": [[6.169, 8.598, 8.527], [1.035, 7.128, 11.242], [9.797, 3.205, 9.648], [9.261, 0.801, 11.78], [3.794, 2.158, 17.871], [3.147, 6.063, 6.768], [6.123, 7.105, 17.098], [7.966, 6.501, 6.024], [5.336, 8.212, 9.853], [3.636, 5.758, 12.502], [3.517, 3.34, 18.973], [3.481, 0.656, 8.187], [7.384, 6.311, 12.852], [1.668, 5.991, 7.458], [3.89, 7.068, 11.599], [1.436, 3.488, 6.158], [0.08, 10.457, 12.254], [1.023, 7.094, 12.853], [7.749, 8.847, 8.718], [1.49, 8.544, 13.411], [5.168, 1.13, 10.208], [4.593, 5.027, 16.495], [9.06, 3.06, 6.504], [9.16, 4.525, 7.149], [2.323, 1.757, 8.375], [10.044, 3.585, 11.205], [8.785, 6.376, 12.061], [1.356, 7.864, 9.86], [2.502, 4.258, 5.145], [5.231, 5.897, 5.368], [8.991, 7.982, 9.356], [9.459, 2.383, 12.126], [0.892, 1.212, 8.897], [1.892, 6.64, 8.938], [4.037, 8.446, 10.792], [2.652, 3.214, 11.018], [6.396, 6.218, 6.512], [0.607, 9.88, 13.678], [6.425, 4.864, 7.449], [9.197, 1.808, 7.538], [6.778, 8.693, 15.123], [5.918, 7.503, 7.367], [6.14, 3.351, 6.872], [2.119, 2.193, 6.823], [5.834, 2.175, 7.941], [2.808, 2.945, 9.404], [3.899, 4.96, 5.795], [4.198, 9.739, 11.745], [10.445, 3.09, 5.564], [4.702, 3.563, 6.123], [2.78, 2.022, 16.655], [7.402, 3.535, 19.159], [9.253, 4.947, 11.47], [3.044, 1.76, 11.659], [2.66, 8.804, 9.983], [4.41, 0.842, 11.616], [5.222, 1.264, 12.923], [9.128, 0.74, 10.133], [7.493, 2.953, 5.989], [6.23, 3.57, 14.427], [8.623, 7.458, 10.847], [0.001, 8.646, 9.386], [8.058, 0.197, 12.686], [9.209, 6.753, 8.355], [0.376, 6.528, 6.537], [5.028, 0.92, 8.606], [4.667, 5.786, 13.75], [9.854, 1.72, 9.02], [5.696, 10.062, 8.106], [9.309, 6.097, 6.907], [1.32, 4.409, 7.518], [5.643, 8.461, 16.298], [7.308, 10.148, 23.037], [9.102, 8.792, 21.164], [2.054, 2.412, 24.802], [5.558, 3.784, 23.327], [9.08, 6.228, 21.12], [8.947, 1.248, 15.646], [3.81, 6.367, 24.43], [1.981, 8.797, 21.152], [2.058, 3.782, 23.329], [3.839, 7.374, 20.667], [9.057, 9.034, 23.33], [0.918, 6.661, 15.311], [5.56, 5.222, 24.853], [7.222, 2.206, 20.693], [0.313, 7.388, 20.766], [7.306, 7.622, 22.846], [0.31, 6.369, 24.43], [0.305, 7.621, 22.845], [9.058, 7.663, 24.803], [5.505, 3.436, 21.197], [1.992, 10.025, 19.416], [5.56, 10.472, 24.852], [7.902, 10.286, 14.612], [4.232, 7.958, 15.625], [8.97, 1.039, 20.887], [5.54, 8.757, 21.181], [2.055, 7.662, 24.805], [0.267, 8.772, 19.242], [2.057, 9.033, 23.331], [7.31, 6.368, 24.429], [3.802, 7.621, 22.846], [9.45, 3.161, 17.284], [0.308, 1.119, 24.427], [0.308, 10.146, 23.039], [0.298, 2.11, 20.724], [6.444, 1.034, 15.368], [2.097, 0.992, 20.846], [1.149, 3.667, 11.418], [0.304, 2.37, 22.843], [1.449, 0.47, 14.514], [0.224, 6.05, 19.159], [9.12, 4.813, 19.658], [7.331, 7.417, 20.74], [9.058, 10.472, 24.853], [3.801, 2.37, 22.844], [9.021, 10.068, 19.44], [0.31, 4.898, 23.04], [2.058, 10.471, 24.854], [2.166, 3.562, 21.165], [5.555, 2.414, 24.798], [2.088, 6.262, 20.872], [1.97, 4.874, 19.35], [2.061, 5.22, 24.855], [3.808, 1.12, 24.428], [9.055, 2.414, 24.799], [3.808, 4.897, 23.04], [5.556, 7.663, 24.801], [9.058, 3.784, 23.327], [1.445, 10.119, 17.243], [7.309, 1.12, 24.426], [3.807, 10.146, 23.04], [9.018, 3.52, 21.221], [9.855, 9.433, 14.67], [5.557, 9.034, 23.329], [3.829, 2.236, 20.788], [7.303, 2.373, 22.843], [5.544, 0.975, 20.68], [5.546, 9.933, 19.307], [9.059, 5.222, 24.853], [0.255, 0.845, 19.089], [7.309, 4.899, 23.037], [3.744, 0.873, 18.879], [3.32, 3.481, 14.391], [7.4, 0.945, 18.82], [4.605, 2.19, 14.752], [5.26, 2.422, 17.26], [1.703, 4.833, 17.167], [5.777, 5.372, 18.343], [7.66, 6.143, 19.082], [2.172, 5.984, 13.255], [3.715, 6.04, 18.904], [7.302, 8.881, 19.345], [7.109, 4.495, 16.787], [8.625, 4.746, 14.624], [1.999, 7.568, 17.39], [9.304, 6.547, 16.788], [0.639, 1.382, 16.316], [5.599, 6.322, 20.536], [0.101, 8.255, 16.881], [0.333, 3.569, 19.38], [9.953, 6.785, 13.142], [9.154, 9.65, 17.382], [10.215, 4.844, 15.941], [2.962, 6.255, 15.977], [3.764, 8.872, 19.312], [0.578, 3.079, 15.156], [5.511, 9.715, 17.292], [7.515, 2.326, 17.021], [6.65, 5.535, 14.722], [3.612, 4.418, 11.569]]}, "structure_after_r2SCAN": {"cell_angstrom": [10.5, 10.5, 30.0], "elements": "Si O O Si Si O O O O Si O O O Si O Si O Si O O O O Si O Si Si Si Si O O Si O O O Si Si Si Si O O O O Si O O O Si O O O O O O O O Si O O O O O O O O O Si O Si O Si O Si O O O Hf O O Hf O Hf Hf Hf O O Hf Hf O Hf O O O Hf O Hf O O O O O Hf Hf O O Hf O Hf O O O O O O Hf Hf O O Hf O O O O O Hf O Hf O O O Hf O Hf O O O Hf Hf O O Hf O O O O O O Pa O O Pa O O O O O O O O Pa O Pa O O O Pa Pa O O O Pa Pa O", "tags": "0111101011101010110111000111001100110100100001010011111111011110001000012122112121212112222112111121222122111121111221221211222222122112121121211111111111111111111111111111", "positions_angstrom": [[6.169, 8.598, 8.527], [1.033, 7.274, 11.207], [9.81, 3.225, 9.632], [9.286, 0.898, 11.808], [3.872, 2.768, 17.662], [3.147, 6.063, 6.768], [5.621, 7.707, 17.305], [7.966, 6.501, 6.024], [5.36, 8.209, 9.86], [3.622, 5.791, 12.404], [3.542, 3.964, 18.732], [3.481, 0.656, 8.187], [7.571, 6.477, 12.886], [1.668, 5.991, 7.458], [3.808, 7.13, 11.529], [1.436, 3.488, 6.158], [0.209, 10.672, 12.156], [1.172, 7.301, 12.808], [7.749, 8.847, 8.718], [1.662, 8.79, 13.216], [5.231, 1.139, 10.19], [4.605, 5.52, 16.324], [9.06, 3.06, 6.504], [9.16, 4.525, 7.149], [2.323, 1.757, 8.375], [10.076, 3.631, 11.176], [8.948, 6.488, 12.046], [1.385, 7.93, 9.783], [2.502, 4.258, 5.145], [5.231, 5.897, 5.368], [9.03, 8.023, 9.311], [9.411, 2.495, 12.121], [0.892, 1.212, 8.897], [1.892, 6.64, 8.938], [4.037, 8.498, 10.74], [2.674, 3.223, 10.98], [6.396, 6.218, 6.512], [0.872, 10.168, 13.538], [6.425, 4.864, 7.449], [9.197, 1.808, 7.538], [6.928, 8.946, 15.273], [5.918, 7.503, 7.367], [6.14, 3.351, 6.872], [2.119, 2.193, 6.823], [5.834, 2.175, 7.941], [2.812, 2.96, 9.37], [3.899, 4.96, 5.795], [4.212, 9.77, 11.716], [10.445, 3.09, 5.564], [4.702, 3.563, 6.123], [2.895, 2.556, 16.424], [7.377, 4.218, 18.918], [9.388, 5.049, 11.473], [3.111, 1.779, 11.603], [2.694, 8.866, 9.882], [4.466, 0.864, 11.584], [5.33, 1.279, 12.866], [9.105, 0.783, 10.164], [7.493, 2.953, 5.989], [6.226, 3.764, 14.714], [8.76, 7.56, 10.848], [0.035, 8.693, 9.268], [8.234, 0.271, 12.865], [9.209, 6.753, 8.355], [0.376, 6.528, 6.537], [5.028, 0.92, 8.606], [4.822, 5.815, 13.488], [9.854, 1.72, 9.02], [5.696, 10.062, 8.106], [9.309, 6.097, 6.907], [1.32, 4.409, 7.518], [5.595, 8.945, 16.216], [7.232, 10.749, 22.77], [9.001, 9.402, 20.882], [1.978, 3.014, 24.536], [5.482, 4.385, 23.06], [9.016, 6.835, 20.877], [9.176, 1.729, 15.515], [3.734, 6.968, 24.163], [1.885, 9.398, 20.879], [1.982, 4.384, 23.062], [3.73, 7.973, 20.428], [8.981, 9.635, 23.063], [1.13, 7.282, 15.287], [5.485, 5.823, 24.586], [7.216, 2.82, 20.389], [0.214, 8.022, 20.51], [7.23, 8.223, 22.579], [0.234, 6.97, 24.163], [0.229, 8.222, 22.578], [8.982, 8.265, 24.536], [5.44, 4.055, 20.892], [1.905, 10.638, 19.151], [5.484, 11.073, 24.586], [8.156, 10.52, 14.853], [4.325, 8.479, 15.294], [8.912, 1.613, 20.655], [5.464, 9.346, 20.909], [1.979, 8.263, 24.538], [0.141, 9.41, 18.972], [1.981, 9.634, 23.064], [7.234, 6.97, 24.162], [3.727, 8.222, 22.58], [9.587, 3.862, 16.973], [0.232, 1.721, 24.16], [0.232, 10.748, 22.772], [0.216, 2.695, 20.474], [6.715, 1.353, 15.363], [2.018, 1.594, 20.595], [1.172, 3.63, 11.419], [0.228, 2.972, 22.576], [1.734, 0.816, 14.282], [0.15, 6.721, 18.879], [9.055, 5.461, 19.39], [7.269, 8.077, 20.475], [8.982, 11.073, 24.586], [3.725, 2.972, 22.577], [8.934, 10.732, 19.113], [0.234, 5.499, 22.773], [1.983, 11.072, 24.587], [2.132, 4.158, 20.898], [5.479, 3.015, 24.532], [1.98, 6.867, 20.655], [1.875, 5.449, 19.169], [1.985, 5.822, 24.588], [3.732, 1.721, 24.161], [8.979, 3.015, 24.532], [3.732, 5.498, 22.773], [5.48, 8.264, 24.534], [8.982, 4.386, 23.06], [1.404, 10.692, 17.013], [7.233, 1.721, 24.159], [3.731, 10.748, 22.773], [8.935, 4.126, 20.952], [10.202, 9.797, 14.668], [5.481, 9.636, 23.062], [3.778, 2.816, 20.542], [7.227, 2.974, 22.576], [5.545, 1.587, 20.362], [5.428, 10.527, 19.051], [8.983, 5.823, 24.586], [0.194, 1.468, 18.814], [7.233, 5.5, 22.77], [3.671, 1.483, 18.667], [3.584, 3.38, 13.91], [7.563, 1.688, 18.448], [4.72, 2.173, 14.684], [5.37, 2.926, 17.143], [1.703, 5.414, 17.029], [5.717, 5.802, 18.356], [7.58, 6.816, 18.857], [2.217, 6.108, 13.236], [3.585, 6.612, 18.671], [7.21, 9.569, 19.085], [7.055, 5.242, 16.704], [8.524, 4.754, 14.713], [2.034, 8.304, 17.416], [9.338, 6.921, 16.406], [0.802, 1.888, 15.974], [5.504, 6.905, 20.319], [0.071, 8.672, 16.755], [0.246, 4.206, 19.196], [10.116, 6.865, 13.193], [8.986, 10.039, 17.0], [10.378, 5.37, 15.501], [3.114, 6.948, 16.262], [3.683, 9.487, 19.104], [0.783, 3.575, 14.842], [5.334, 10.318, 17.022], [7.666, 3.068, 16.553], [6.576, 5.819, 14.635], [3.581, 4.505, 11.419]]}, "run_times": ["melt and quench of 2 cells with the learned potential PET-MAD, 64 runs (172 atoms): 2,159 to 5,336 s each on 4 vCPUs (AMD EPYC, Intel Xeon).", "r²SCAN relaxation, 128 runs (172 atoms): 265 to 5,356 s each on 16 vCPUs (AMD EPYC, Intel Xeon).", "HSE06 single point, 4 runs (172 atoms): 489 to 1,378 s each on 16 vCPUs (AMD EPYC, Intel Xeon)."]}